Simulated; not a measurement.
{"material": "I4₁/amd YSi₂(001) on I4/mcm Mo₂B(001)", "family": "joints between two conductors", "design": {"substrate": "Mo2B", "film": "YSi2", "fit": 1}, "method": "One abrupt interface between two stoichiometric slabs in vacuum, at 0 K, with the film strained to the substrate. Indices are on the axes of each space group's standard setting. Each crystal was relaxed beforehand in r²SCAN+rVV10 in VASP. The learned potential PET-MAD ranked its faces and endings, and with D3 chose the arrangement, and but for magnetic metals and some other magnets set the film's thinning and inner displacements and each slab's far face, which DFT holds as they are. r²SCAN+rVV10 in our DFT code (PAW, 480 eV, dipole correction) relaxed up to 6 Å on each side of the interface, and the same atoms of each slab alone, for up to three pairs of endings. The values are those of the pair with the highest work of separation less the cost of its two cuts, which is the potential's less what the bare slabs gain in DFT.", "check_against_measurements": {"summary": "The works were compared with published values for 30 pairs. The 6 pairs of solid elements, whose values rest on estimated surface energies, were 0.27 J/m² off (root mean square), but the 24 of a metal on a carbide, nitride or boride, mostly measured as liquid drops and then raised by 28% (the median by which the solid metals' calculated surface energies exceed their liquids' measured surface tensions), were 1.3 J/m² too high on average, and their differences hardly beat predicting none (1.15 against 1.26 J/m²). The work functions of 41 faces, nearly all of elements, were 0.31 eV off, and 0.11 eV too low on average. Works between other compounds, and the distance, are unchecked. About a fifth of the library was added after this comparison: most of its magnets, ordered alloys and semimetals, every crystal of over 24 atoms, and those with Pr, Nd or a noble gas.", "properties": {"work of separation": {"bar": "missed, with an error in a change of 1.18 J/m², against a bar of 0.45 and 1.44 for predicting no change", "least_change_taken_as_resolved": "1.45 J/m²"}, "contact potential": {"bar": "missed, with an error in a change of 0.41 eV, against a bar of 0.30 and 0.82 for predicting no change", "least_change_taken_as_resolved": "0.45 eV"}}}, "warnings": ["Nothing tests how far the two crystals would react in time, or whether this interface could be grown. Other faces, endings or oxygen contents can give very different values."], "substrate": {"formula": "Mo2B", "space_group": "I4/mcm", "lattice_lengths_A": [5.533, 5.533, 4.753], "face": "(001)", "cells_in_the_ending": 1, "outer_planes_before_relaxing": "Mo₄, B₂ at 1.2 Å, Mo₄ at 2.4 Å", "on_the_relaxed_bare_face": "each element's outermost atom lies at a depth of 0.0 Å for Mo and 0.8 Å for B", "bare_work_function_eV": 4.96}, "film": {"formula": "YSi2", "space_group": "I4_1/amd", "lattice_lengths_A": [3.953, 3.953, 14.593], "face": "(001)", "cells_in_the_ending": 1, "outer_planes_before_relaxing": "Si, Y at 1.2 Å, Si at 2.4 Å", "on_the_relaxed_bare_face": "each element's outermost atom lies at a depth of 0.0 Å for Si and 1.1 Å for Y", "note": "The lattice lengths are the unstrained crystal's, and the bare levels the strained film's.", "bare_work_function_eV": 4.52}, "fit": "2 cells of YSi₂(001) on 1 of Mo₂B(001), with [110] along [010], in 30.6 Å² and 54 atoms; the film is strained by −1.0% and −1.0% in the plane and +1.5% along its normal", "values": {"work_of_separation_J_per_m2": 5.21, "shortest_distance_across_A": 2.53, "contact_potential_eV": -0.44}, "standard_errors": {}, "definitions": {"work_of_separation_J_per_m2": "The energy to part the interface into two relaxed slabs, with the film still strained.", "shortest_distance_across_A": "The shortest distance between an atom of the substrate and one of the film.", "contact_potential_eV": "The film's work function less the substrate's, on the bare faces that join."}, "search": ["the learned potential PET-MAD, with D3's dispersion, relaxed 30 placings of 3 pairs of endings, and has a work of separation of 5.30 J/m² for this one", "Mo₂B ends, before relaxing and in one cell of its face, in Mo₄, B₂ at 1.2 Å, Mo₄ at 2.4 Å", "YSi₂ ends, before relaxing and in one cell of its face, in Si, Y at 1.2 Å, Si at 2.4 Å"], "other_endings": ["in the same DFT with Mo₂B ending in B, Mo₄ at 1.2 Å, B₂ at 2.4 Å (the cut goes through a plane of B₂, and leaves it partly filled, with B), which ranks 1.43 J/m² behind: contact potential −0.51 eV and work of separation 3.79 J/m², with a bare work function of 5.02 eV for Mo₂B and Si–B nearest across (its joined cell's furthest atom, of Si, moved 1.11 Å)"], "bonding": "shortest distance across 2.53 Å (Si–Mo, the film's atom first); contacts within 1.17 times their covalent radii and 0.7 Å of both atoms' shortest: Si–Mo 26.1 per nm² at 2.53–2.54 Å, Y–Mo 13.1 per nm² at 3.14–3.15 Å", "structure": {"cell_A": [[5.533, 0.0, 0.0], [0.0, 5.533, 0.0], [0.0, 0.0, 38.4]], "symbols": "B B Mo Mo Mo Mo B B Mo Mo Mo Mo B B Mo Mo Mo Mo B B Mo Mo Mo Mo B B Mo Mo Mo Mo Si Y Si Si Y Si Si Y Si Si Y Si Si Y Si Si Y Si Si Y Si Si Y Si", "substrate_atoms": 30, "positions_from_the_learned_potential_A": [[2.77, 2.76, 6.81], [5.53, 5.53, 6.81], [1.82, 0.94, 7.49], [3.71, 4.59, 7.48], [4.59, 1.82, 7.49], [0.94, 3.71, 7.49], [0.0, 5.53, 8.65], [2.77, 2.77, 8.65], [4.59, 3.72, 9.83], [0.95, 1.82, 9.83], [1.82, 4.59, 9.83], [3.71, 0.95, 9.83], [2.77, 2.77, 11.02], [0.0, 0.0, 11.02], [1.84, 0.94, 12.21], [3.7, 4.6, 12.21], [4.59, 1.84, 12.21], [0.94, 3.69, 12.21], [0.0, 5.53, 13.37], [2.77, 2.77, 13.45], [4.61, 3.71, 14.58], [0.92, 1.83, 14.58], [1.83, 4.61, 14.58], [3.7, 0.92, 14.58], [2.77, 2.77, 15.64], [0.0, 5.53, 15.71], [1.77, 1.01, 16.91], [3.76, 4.52, 16.91], [4.52, 1.77, 16.91], [1.01, 3.76, 16.91], [1.38, 1.38, 31.59], [4.15, 1.38, 30.49], [1.39, 1.38, 29.3], [2.76, 5.53, 28.03], [2.76, 2.76, 26.83], [2.76, 5.53, 25.71], [4.14, 1.38, 24.42], [1.38, 1.38, 23.26], [4.15, 1.38, 22.07], [2.77, 2.77, 20.83], [2.76, 5.53, 19.66], [2.77, 2.76, 18.45], [4.14, 4.15, 31.59], [1.38, 4.15, 30.49], [4.15, 4.15, 29.3], [5.53, 2.76, 28.03], [5.53, 5.53, 26.83], [5.53, 2.76, 25.71], [1.38, 4.15, 24.42], [4.14, 4.15, 23.26], [1.37, 4.14, 22.07], [5.53, 5.53, 20.82], [5.53, 2.76, 19.67], [5.53, 5.53, 18.42]], "relaxed_positions_A": [[2.77, 2.76, 6.81], [5.53, 5.53, 6.81], [1.82, 0.94, 7.49], [3.71, 4.59, 7.48], [4.59, 1.82, 7.49], [0.94, 3.71, 7.49], [0.0, 5.53, 8.65], [2.77, 2.77, 8.65], [4.59, 3.72, 9.83], [0.95, 1.82, 9.83], [1.82, 4.59, 9.83], [3.71, 0.95, 9.83], [2.77, 2.77, 11.02], [0.0, 0.0, 11.02], [1.83, 0.93, 12.2], [3.7, 4.6, 12.2], [4.6, 1.83, 12.2], [0.94, 3.7, 12.2], [0.0, 5.53, 13.38], [2.77, 2.77, 13.39], [4.6, 3.7, 14.58], [0.94, 1.83, 14.58], [1.83, 4.6, 14.58], [3.7, 0.93, 14.58], [2.77, 2.77, 15.71], [0.0, 5.53, 15.72], [1.79, 0.98, 16.92], [3.75, 4.55, 16.92], [4.55, 1.78, 16.92], [0.98, 3.75, 16.92], [1.38, 1.39, 31.66], [4.15, 1.39, 30.55], [1.39, 1.39, 29.37], [2.77, 5.53, 28.09], [2.77, 2.76, 26.9], [2.77, 5.53, 25.77], [4.15, 1.38, 24.48], [1.39, 1.38, 23.27], [4.16, 1.39, 22.09], [2.77, 2.76, 20.84], [2.77, 5.53, 19.75], [2.77, 2.77, 18.43], [4.15, 4.15, 31.66], [1.39, 4.15, 30.55], [4.16, 4.15, 29.37], [5.53, 2.76, 28.09], [5.53, 5.53, 26.9], [5.53, 2.77, 25.77], [1.38, 4.15, 24.48], [4.14, 4.16, 23.27], [1.37, 4.14, 22.09], [5.53, 5.53, 20.84], [5.53, 2.77, 19.74], [5.53, 5.53, 18.43]], "largest_force_eV_per_A": 0.056}, "run_times": ["structure search with the learned potential PET-MAD and D3 (54 atoms): 137 s on 16 vCPUs (AMD EPYC).", "r²SCAN+rVV10 relaxation of a slab in our DFT code, 5 runs (24 to 54 atoms): 20 to 86 s each on 16 vCPUs (AMD EPYC, Intel Xeon).", "r²SCAN+rVV10 single point of a slab in our DFT code, 5 runs (24 to 54 atoms): 17 to 52 s each on 16 vCPUs (AMD EPYC)."]}